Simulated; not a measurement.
{"formula": "Zr3Ru4P4", "space_group": "Immm", "property": "Bader charges", "method": {"name": "r²SCAN, with Bader's analysis of the density", "program": "our DFT code", "known_error": "In our tests on over 100 crystals, our DFT code's and VASP's mean charges of an element differed by 0.01 e in the median, and by about 0.3 e at most, in perchlorates, where our DFT code's match a calculation with all the electrons."}, "notes": ["Sites are numbered by element in the order of the structure's list, and are given only where an element's atoms differ by 0.05 e or more.", "A Bader charge is not an oxidation state: in a salt it's usually smaller, and in an alloy it also counts how the atoms share the space.", "Our own script averages the atoms' charges, and gives any maximum of the density on a bond between two like atoms of a non-metal or metalloid to those atoms.", "Electrons between the atoms, as in an electride, count as an atom's unless the density has a maximum there."], "values": {"mean_charges_e": {"Zr": 1.66, "Ru": -0.34, "P": -0.9}, "charges_of_unlike_sites_e": {"Zr1": 1.73, "Zr2": 1.62, "P1": -1.14, "P2": -0.66}, "mean_basin_volumes_Å3": {"Zr": 13.1, "Ru": 15.6, "P": 16.0}}, "structure": {"cell": {"a": 3.811, "b": 6.865, "c": 12.64}, "sites": [["Zr", "2a", 0, 0, 0], ["Zr", "4j", 0.5, 0, 0.3821], ["Ru", "8l", 0, 0.299, 0.3258], ["P", "4h", 0, 0.2083, 0.5], ["P", "4i", 0, 0, 0.2205]], "relaxed_in": "r²SCAN", "starting_structure": "a calculated one from the Alexandria database"}, "ground_state": {"method": "r²SCAN", "program": "our DFT code", "energy_above_hull_meV_per_atom": 42, "magnetic_order": "none"}, "run_times": {"this_property": ["Our DFT code, r²SCAN single point with Bader charges (11 atoms, 540 k-points): 43 s on 4 vCPUs (AMD EPYC)."]}}